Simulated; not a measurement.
{"formula": "C16H23N3O6", "space_group": "P1", "property": "effective masses", "method": {"name": "r²SCAN+rVV10 without spin–orbit coupling or phonons, as the bare bands' conductivity masses, averaged over each edge's carriers at 300 K", "program": "The DFT code and BoltzTraP2 26.3.1"}, "notes": ["A carrier's mass is the harmonic mean over directions.", "The distance to the next band is the least at one k-point, among the states within 0.1 eV of the edge.", "A density-of-states mass gives the effective density of states at 300 K, and can lie under the conductivity mass where a band isn't parabolic.", "Values are capped at 50 mₑ. A heavier mass is only rough, and the interpolation's noise can make it far too light.", "Coordinates of k are in the reciprocal axes of the conventional cell.", "The remaining notes are on the crystal's structure and ground state.", "In a crystal of molecules, the gap in r²SCAN+rVV10 was typically 35 to 45% narrower than by G₀W₀ in our tests."], "structure": {"cell": {"a": 5.256, "b": 5.589, "c": 14.415, "alpha": 80.32, "beta": 84.22, "gamma": 74.77}, "sites": [["C", "1a", 0, 0, 0], ["C", "1a", 0.0133, 0.089, 0.3226], ["C", "1a", 0.1217, 0.5935, 0.8989], ["C", "1a", 0.1331, 0.7799, 0.4635], ["C", "1a", 0.1833, 0.2249, 0.2527], ["C", "1a", 0.2211, 0.7993, 0.0199], ["C", "1a", 0.281, 0.5962, 0.9704], ["C", "1a", 0.2773, 0.2352, 0.5849], ["C", "1a", 0.3116, 0.4884, 0.6002], ["C", "1a", 0.5497, 0.4418, 0.6595], ["C", "1a", 0.5909, 0.6177, 0.1133], ["C", "1a", 0.7148, 0.7933, 0.8105], ["C", "1a", 0.8013, 0.2738, 0.3724], ["C", "1a", 0.8419, 0.994, 0.9304], ["C", "1a", 0.8955, 0.7925, 0.8789], ["C", "1a", 0.899, 0.9229, 0.2739], ["H", "1a", 0.0578, 0.7781, 0.2468], ["H", "1a", 0.0214, 0.1464, 0.6832], ["H", "1a", 0.0618, 0.3538, 0.1992], ["H", "1a", 0.051, 0.4171, 0.8068], ["H", "1a", 0.1197, 0.2661, 0.537], ["H", "1a", 0.1339, 0.5829, 0.6392], ["H", "1a", 0.2774, 0.3317, 0.2892], ["H", "1a", 0.3346, 0.0914, 0.2171], ["H", "1a", 0.4506, 0.4399, 0.9848], ["H", "1a", 0.4134, 0.8024, 0.6925], ["H", "1a", 0.4613, 0.1266, 0.5545], ["H", "1a", 0.5235, 0.6894, 0.4928], ["H", "1a", 0.532, 0.4425, 0.1373], ["H", "1a", 0.542, 0.9522, 0.8019], ["H", "1a", 0.6749, 0.6699, 0.1706], ["H", "1a", 0.6758, 0.1785, 0.4214], ["H", "1a", 0.6704, 0.1469, 0.9129], ["H", "1a", 0.6779, 0.4051, 0.32], ["H", "1a", 0.7374, 0.595, 0.0539], ["H", "1a", 0.7621, 0.8373, 0.3213], ["H", "1a", 0.7933, 0.0372, 0.2137], ["H", "1a", 0.8895, 0.3827, 0.4101], ["H", "1a", 0.9631, 0.1577, 0.0384], ["O", "1a", 0.1899, 0.3978, 0.8511], ["O", "1a", 0.2072, 0.9335, 0.3893], ["O", "1a", 0.2161, 0.0986, 0.6729], ["O", "1a", 0.3677, 0.8188, 0.089], ["O", "1a", 0.7124, 0.2365, 0.6675], ["O", "1a", 0.9084, 0.7567, 0.4845], ["N", "1a", 0.3461, 0.6506, 0.5125], ["N", "1a", 0.5589, 0.6349, 0.7017], ["N", "1a", 0.7521, 0.6111, 0.7619]], "relaxed_in": "r²SCAN+rVV10", "starting_structure": "a measured one from the Crystallography Open Database"}, "values": {"electron_mass_mₑ": 5.7, "electron_masses_by_direction_mₑ": {"at 3° from b": 2.3, "at 5° from the normal to the bc plane": 9.9, "normal to the ab plane": "over 50"}, "electron_density_of_states_mass_mₑ": 5.5, "effective_density_of_conduction_states_at_300_K_per_cm3": 3.2e+20, "conduction_bottom_at": "zone-boundary point k = (0.5, 0, 0)", "distance_to_the_next_conduction_band_eV": 0.99, "hole_mass_mₑ": 7.7, "hole_masses_by_direction_mₑ": {"at 12° from a": 3.6, "at 14° from the normal to the ac plane": 8.8, "normal to the ab plane": "over 50"}, "hole_density_of_states_mass_mₑ": 6.1, "effective_density_of_valence_states_at_300_K_per_cm3": 3.7e+20, "valence_top_at": "zone-boundary point k = (0.5, 0, 0.5)", "distance_to_the_next_valence_band_eV": 0.65}, "ground_state": {"method": "r²SCAN+rVV10", "program": "dft", "energy_above_hull_meV_per_atom": 189, "magnetic_order": "none"}, "notes_on_the_results": {"notes": ["Electrons, whose edge lies at the zone-boundary point k = (0.5, 0, 0): 2.33 mₑ at 3° from b, 9.94 at 5° from the normal to the bc plane and 2200 normal to the ab plane, with a harmonic mean of 5.67. Their density-of-states mass, with all bands and valleys, is 5.49 mₑ. At the edge's own wavevector, the next band lies 1.32 eV higher. Among the states within 0.1 eV of the edge, that vertical distance falls to about 0.99 eV.", "The valence band comes within 0.02 eV of its top at the zone-boundary point k = (0.5, 0, 0) too.", "Holes, whose edge lies at the zone-boundary point k = (0.5, 0, 0.5): 3.62 mₑ at 12° from a, 8.79 at 14° from the normal to the ac plane and 8300 normal to the ab plane, with a harmonic mean of 7.68. Their band comes within 0.02 eV of that edge at the zone-boundary point k = (0.5, 0, 0), where the gap counts as direct. Their density-of-states mass, with all bands and valleys, is 6.05 mₑ. At the edge's own wavevector, the next band lies 0.87 eV lower. Among the states within 0.1 eV of the edge, that vertical distance falls to about 0.65 eV.", "The remaining notes are on the crystal's structure and ground state.", "Its volume ends 5% smaller than in the measured structure from which it began. The calculation leaves out thermal and zero-point expansion."], "on_the_method": {"known_error": "We have no test on crystals of molecules or on bands as narrow as its electrons' and holes', whose masses depend strongly on the functional, and whose real carriers often hop as small polarons."}}, "run_times": {"this_property": ["r²SCAN+rVV10 single point with band energies, 4 runs (48 atoms, 32 k-points): from 22 s (bands at 82 k-points) to 52 s (bands at 320 k-points) on 16 vCPUs, summing to 2.3 min.", "BoltzTraP2, band interpolation and Boltzmann transport (48 atoms, 2 bands, 252 irreducible k-points): 2 s on 4 vCPUs (AMD EPYC).", "Together these used 36 vCPU-minutes."]}}